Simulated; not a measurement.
{"formula": "ScZrRuZn", "space_group": "P4mm", "property": "relaxed structure and formation energy", "method": {"name": "r²SCAN", "program": "dft", "known_error": "On alloys and other crystals with few anions or none in our tests, it missed measured formation enthalpies by 0.05 eV per atom and volumes by 1.5% on average. Its competing phases and elements may have used any of our builds. Put on one zero, their energies agreed within 0.13 meV per atom in nine of ten, but about one magnetic run in fifty ended in another state."}, "notes": ["A learned potential took the relaxation's first steps, and DFT finished it. No distortion of lower symmetry was looked for, except any that an order of spins or orbitals brings, so the crystal may be unstable against one.", "The hull is built from a list of measured and predicted phases of these elements, in the same method. Most of those were relaxed by a learned potential and then loosely by DFT, which in a few left the potential's cell as it was.", "In our tests the cohesive energies of 22 transition metals missed by 0.4 eV per atom on average, and a compound carries its elements' errors in proportion.", "The states at the Fermi level are averaged over about 0.1 eV.", "Our list of phases has no other structure of this formula, so none was compared."], "structure": {"cell": {"a": 3.275, "c": 6.617}, "sites": [["Sc", "1a", 0, 0, 0], ["Zr", "1a", 0, 0, 0.4777], ["Ru", "1b", 0.5, 0.5, 0.2474], ["Zn", "1b", 0.5, 0.5, 0.744]], "relaxed_in": "r²SCAN", "before_relaxation": {"source": "a calculated one from the Alexandria database", "space_group": "P4mm", "cell": {"a": 3.287, "c": 6.667}, "sites": [["Sc", "1a", 0, 0, 0], ["Zr", "1a", 0, 0, 0.4784], ["Ru", "1b", 0.5, 0.5, 0.2455], ["Zn", "1b", 0.5, 0.5, 0.7439]]}}, "values": {"formation_energy_eV_per_atom": -0.531, "energy_above_hull_meV_per_atom": 33, "cohesive_energy_eV_per_atom": 4.9, "band_gap_eV": 0.0, "states_at_fermi_level_per_eV_per_atom": 0.66, "unenhanced_sommerfeld_coefficient_mJ_per_K2_per_mol_of_atoms": 1.55, "density_g_per_cm3": 7.08, "volume_Å3_per_atom": 17.74, "magnetic_order": "none", "dimensions_of_bonding": 3, "is_polar": true, "nearest_neighbours_Å": {"Zr–Ru": 2.77, "Sc–Ru": 2.84, "Sc–Zn": 2.87}, "neighbours": {"Sc": "4 Ru at 2.84 Å, 4 Zn at 2.87 Å, 2 Zr at 3.16 and 3.46 Å and 4 Sc at 3.27 Å", "Zr": "4 Ru at 2.77 Å, 4 Zn at 2.91 Å, 2 Sc at 3.16 and 3.46 Å and 4 Zr at 3.27 Å", "Ru": "4 Zr at 2.77 Å, 4 Sc at 2.84 Å, 4 Ru at 3.27 Å and 2 Zn at 3.29 and 3.33 Å", "Zn": "4 Sc at 2.87 Å, 4 Zr at 2.91 Å, 4 Zn at 3.27 Å and 2 Ru at 3.29 and 3.33 Å"}, "lowest_mixture_of_other_formulas": [{"formula": "ScZr5Ru6", "space_group": "Cmmm", "share_of_atoms": 0.5, "formation_energy_eV_per_atom": -0.735, "structure_is_from": "Alexandria"}, {"formula": "ScZn", "space_group": "Pm-3m", "share_of_atoms": 0.417, "formation_energy_eV_per_atom": -0.407, "structure_is_from": "the Materials Project"}, {"formula": "ZrZn", "space_group": "Pm-3m", "share_of_atoms": 0.083, "formation_energy_eV_per_atom": -0.322, "structure_is_from": "the Materials Project"}], "energy_above_that_mixture_meV_per_atom": 33}, "notes_on_the_results": {"notes": ["The formation energy is relative to hcp Sc (ferromagnetic in r²SCAN, unlike the real metal; the moments lower that metal by about 40 meV per Sc atom), ω-Zr (lower in r²SCAN than its usual form), hcp Ru and hcp Zn.", "No lower state came from starting with parallel or opposed spins."]}, "run_times": {"relaxation_and_ground_state": ["The learned potential PET-MAD, first guess at the structure, which DFT may not use (4 atoms): 11 s on 4 vCPUs (Intel Xeon).", "r²SCAN single point, 11 runs: from 6 s (4 atoms, 432 k-points, light settings) to 24 s (8 atoms, 256 k-points, spin-polarised, light settings) on 4 vCPUs (AMD EPYC), summing to 2.4 min.", "r²SCAN relaxation (4 atoms, 512 k-points, 5 steps): 15 s on 4 vCPUs (AMD EPYC).", "r²SCAN relaxation (4 atoms, 2,744 k-points, 5 steps): 12 s on 16 vCPUs (AMD EPYC).", "r²SCAN single point with band energies (4 atoms, 576 k-points, bands at 269 k-points): 17 s on 4 vCPUs (AMD EPYC).", "Together these used 16 vCPU-minutes."]}}